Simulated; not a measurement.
{"formula": "Ce3CdAlS7", "space_group": "P6_3", "property": "lattice thermal conductivity", "of": {"temperature_K": 300}, "method": {"name": "the phonons' Boltzmann equation with three-phonon, four-phonon and isotope scattering but none by spins, and wave-like tunnelling between branches, on forces from r²SCAN", "program": "The DFT code, phono3py 4.13 and FourPhonon 1.3, with our own scripts for the force constants", "known_error": "In our test of r²SCAN near 300 K on 44 crystals that are bonded in three dimensions, it lay typically 13% above single crystals' measured values and 50% above polycrystals', and one in ten was off by a factor of 2. None of those was a metal or a magnet, or held hydrogen."}, "notes": ["The crystal is taken as perfectly ordered, and any mixing of its elements on one kind of site, as in a solid solution, would usually lower the conductivity, and greatly if their masses differ widely.", "The conductivity is a mean over directions, for the perfect lattice as it is at 0 K, whether or not that survives to this temperature.", "The force constants were fitted to the forces in 58 randomly displaced supercells, with Born charges found by perturbation theory with PBEsol+U, on the crystal as relaxed in that, with a U of 4 eV on Ce.", "The forces are those of the ferromagnetic state that was calculated, at 0 K. Heat that the spins carry is left out, and so is their scattering of phonons. That scattering would lower the lattice's part, above all where the spins are disordered. In our test at 300 K, MnF₂, MnO and MnTe, and NiO and Fe₂O₃ with a U, came out at 0.7 to 1.4 times their measured conductivities, but Cr₂O₃ at 3.4 times.", "The strongest bonds set the cubic forces' share, which says little of a loosely held atom.", "The carriers' medians are weighted by the heat that each mode carries, and that of the free path needn't be the product of the other two. These medians follow whichever modes still carry the heat, so more scattering can raise them.", "Branches are counted from the lowest at each wavevector.", "The phonons' mesh has 225 wavevectors, and a listed mode's share of the heat is that of all its equivalent wavevectors together. The modes nearest Γ also stand for the longer waves that the mesh misses, so their shares, and those of the lowest frequencies, depend on the mesh.", "Tunnelling between branches is in the conductivity, and is left out of the shares of the heat and of the medians.", "An element's sites are numbered in the order in which the structure lists them.", "The heat capacity and the diffusivity too are the vibrations' alone.", "Wavevectors q are in the reciprocal axes of the conventional cell.", "The remaining notes are on the crystal's structure and ground state.", "r²SCAN leaves the 4f electron of trivalent Ce at the Fermi level, which can make an insulator a metal. A partly filled 4f shell has several states in r²SCAN, and a calculation can end in one that is up to 0.1 eV per atom above the lowest.", "r²SCAN can choose the wrong magnetic order, or give one to a crystal that really has none."], "caution": "Some of these results are doubtful; see the notes after them.", "structure": {"cell": {"a": 10.148, "c": 6.204}, "sites": [["Ce", "6c", 0.142, 0.3783, 0], ["Cd", "2a", 0, 0, 0.2911], ["Al", "2b", "1/3", "2/3", 0.421], ["S", "2b", "1/3", "2/3", 0.782], ["S", "6c", 0.0985, 0.2502, 0.556], ["S", "6c", 0.1018, 0.5809, 0.2712]], "relaxed_in": "r²SCAN", "starting_structure": "a calculated one from the Materials Project"}, "values": {"conductivity_W_per_m_K": 1.3, "conductivity_by_axis_W_per_m_K": {"a": 1.2, "b": 1.2, "c": 1.6}, "isotopically_pure_conductivity_W_per_m_K": 1.3, "conductivity_in_100_nm_grains_W_per_m_K": 0.99, "conductivity_by_axis_within_one_100_nm_grain_W_per_m_K": {"a": 0.87, "b": 0.87, "c": 1.2}, "frequency_below_which_heat_is_carried_in_100_nm_grains_cm-1": {"50%": 36, "90%": 105}, "percent_of_heat_by_the_lowest_three_branches_in_100_nm_grains": 75, "lattice_thermal_diffusivity_mm2_per_s": 0.79, "isochoric_heat_capacity_MJ_per_m3_K": 1.65, "heat_carriers": {"median_free_path_nm": 36, "median_speed_km_per_s": 2.3, "median_lifetime_ps": 13, "percent_of_heat_capacity_that_carries_half_the_heat": 0.4}, "frequency_below_which_heat_is_carried_cm-1": {"50%": 33, "90%": 81}, "percent_of_heat_by_frequency_cm-1": {"0 to 20": 18, "20 to 40": 49, "40 to 60": 18, "60 to 80": 4, "80 to 100": 3, "100 to 120": 1, "120 to 140": 1, "over 140": 5}, "percent_of_heat_by_branch": {"1": 31, "2": 25, "3": 26, "4": 2, "5": 1, "6": 1, "7 to 72": 14}, "modes_that_carry_the_most_heat": [{"branch": 3, "at": "q = (1/5, 0, 0)", "equivalent_wavevectors": 6, "frequency_cm-1": 34, "speed_km_per_s": 4.0, "lifetime_ps": 17, "percent_of_heat": 9.8}, {"branch": 3, "at": "q = (1/5, 0, 1/9)", "equivalent_wavevectors": 12, "frequency_cm-1": 43, "speed_km_per_s": 3.7, "lifetime_ps": 9.9, "percent_of_heat": 8.1}, {"branch": 1, "at": "q = (1/5, 0, 1/9)", "equivalent_wavevectors": 12, "frequency_cm-1": 20, "speed_km_per_s": 2.1, "lifetime_ps": 27, "percent_of_heat": 7.1}, {"branch": 1, "at": "q = (1/5, 0, 0)", "equivalent_wavevectors": 6, "frequency_cm-1": 20, "speed_km_per_s": 2.4, "lifetime_ps": 30, "percent_of_heat": 6.6}, {"branch": 2, "at": "q = (1/5, 0, 1/9)", "equivalent_wavevectors": 12, "frequency_cm-1": 25, "speed_km_per_s": 2.4, "lifetime_ps": 19, "percent_of_heat": 6.5}, {"branch": 3, "at": "q = (0, 0, 1/9)", "equivalent_wavevectors": 2, "frequency_cm-1": 24, "speed_km_per_s": 3.9, "lifetime_ps": 38, "percent_of_heat": 5.8}, {"branch": 2, "at": "q = (1/5, 0, 0)", "equivalent_wavevectors": 6, "frequency_cm-1": 21, "speed_km_per_s": 2.7, "lifetime_ps": 21, "percent_of_heat": 5.5}, {"branch": 1, "at": "q = (1/5, 0, 2/9)", "equivalent_wavevectors": 12, "frequency_cm-1": 30, "speed_km_per_s": 2.3, "lifetime_ps": 15, "percent_of_heat": 3.6}], "heat_capacity_weighted_anharmonic_linewidth_percent_of_frequency": 3.3, "cubic_forces_at_classical_thermal_displacements_percent_of_harmonic": 18, "four_phonon_percent_of_heat_carrying_phonons_scattering": 6, "tunnelling_percent_of_conductivity": 20}, "ground_state": {"method": "r²SCAN", "program": "dft", "energy_above_hull_meV_per_atom": 20, "magnetic_order": "ferromagnetic", "kind_of_order_is_decided_in_this_method": false}, "notes_on_the_results": {"notes": ["The conductivity would be 5% higher without four-phonon scattering, and unchanged in the relaxation-time approximation.", "Our own correction for the longest sound waves, which phono3py's mesh samples poorly, gives 17% of the conductivity.", "The grains' walls are taken to scatter every phonon. The conductivity in grains includes 0.26 W/(m K) of tunnelling, which was calculated again with the walls' scattering added to the modes' widths. The values by axis within one grain include tunnelling.", "Tunnelling isn't calculated again for the mean values without four-phonon scattering and with one isotope of each element, but is held at 0.26 W/(m K).", "By the fitted force constants, the lowest optical mode at Γ is 49 cm⁻¹, moving the atoms mostly perpendicular to c, with 86% of its kinetic energy on Ce and 12% on S; and the lowest mode of the waves that double the cell, at M, is 41 cm⁻¹, moving the atoms mostly perpendicular to c, with 60% of its kinetic energy on Ce, 19% on Cd and 19% on S (11% on S2). A mode can be low because its atoms are heavy, so these shares needn't show which atom is held most loosely.", "The fitted force constants give no imaginary phonon.", "Its stability wasn't tested further by a spectrum from frozen waves.", "The remaining notes are on the crystal's structure and ground state.", "The magnetic order is undecided, since the runs disagree on how the lowest states rank.", "Beside the open 4f shell of trivalent Ce, the gap in r²SCAN usually opens at the 4f levels, and one of this size was typically a third of HSE06's in our tests."]}, "run_times": {"this_property": ["Drawing of randomly displaced supercells: 2 s on 4 vCPUs (AMD EPYC).", "r²SCAN single point, 62 runs (spin-polarised): from 92 s (72 atoms, 4 k-points) to 22 min (120 atoms, 12 k-points) on 16 vCPUs (AMD EPYC), summing to 6.0 h.", "PBEsol+U single point, with its SCF unconverged (24 atoms, 36 k-points, spin-polarised): 23 min on 4 vCPUs (AMD EPYC).", "PBEsol+U single point, 2 runs (24 atoms, spin-polarised): 2.3 min (96 k-points) and 13 min (36 k-points) on 16 vCPUs (AMD EPYC).", "PBEsol+U single point, 3 runs (24 atoms, spin-polarised): from 35 s (12 k-points, light settings) to 2.2 min (36 k-points) on 4 vCPUs (AMD EPYC), summing to 3.6 min.", "PBEsol+U search for the lowest filling of the orbitals, 2 runs (24 atoms, 12 k-points, spin-polarised, light settings): 75 s to 12 min each on 4 vCPUs (AMD EPYC).", "PBEsol+U relaxation (24 atoms, 36 k-points, spin-polarised, 7 steps): 6.2 min on 16 vCPUs (AMD EPYC).", "PBEsol+U single point with band energies, 3 runs (24 atoms, 96 k-points, spin-polarised): from 63 s (bands at 14 k-points) to 1.8 min (bands at 38 k-points) on 16 vCPUs (AMD EPYC), summing to 4.4 min.", "PBEsol+U DFPT permittivity and Born charges with their ground state (24 atoms, 45 k-points, 288-point k-mesh for the field's response in a reduced basis, spin-polarised): 7.3 min on 32 vCPUs (AMD EPYC).", "phono3py and FourPhonon, phonon Boltzmann transport with three-phonon scattering and randomly sampled four-phonon processes, after a fit of force constants to given forces (24 atoms, 225 three-phonon q-points): 2.9 min on 16 vCPUs (AMD EPYC).", "Together these used 110 vCPU-hours."]}}